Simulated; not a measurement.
{"material": "amorphous GeO₂", "defect": "C in place of Ge", "method": "These results are calculated by density functional theory, in the hybrid HSE06 unless a key names another functional. The film is modelled by 6 periodic cells, with no surface, which were chosen from 11 for a low energy and a wide gap. First the learned potential PET-MAD-S 1.6 quenched them from the melt at about 60 K/ps, with springs to keep hot anions from pairing. r²SCAN then aged each by keeping whichever of over 100 local disturbances lowered it, and r²SCAN+rVV10 relaxed it to zero stress. Plain r²SCAN then relaxed its atoms once more. Each site is a random Ge atom of a cell. The film only relaxes about the defect, and isn't melted or annealed with it, so an impurity that was there during growth may be bonded otherwise. Our plane-wave PAW DFT code relaxed each charge at fixed volume and spin, first in r²SCAN (500 eV) from distorted starts and from the neighbouring charges' structures, and then in HSE06 (450 eV) from the best of those, at the k-point (¼, ¼, ¼), with Γ too for the band edges. Spin–orbit coupling and zero-point motion are left out. Charged cells have Kumagai and Oba's correction, and vertical levels that of Gake et al., both in our own code, with the film's dielectric constants from perturbation theory in r²SCAN, at Γ in one to three of its cells.", "known_error": "In our tests, mostly on vacancies, H and main-group guests in oxides and nitrides, a site's thermodynamic level in HSE06 moved by 0.05 eV in VASP at the same structures (root mean square), by 0.2 in a cell four times as large, and by 0.2 with 60% more starts, which moved a mean of six sites by 0.1. Most hardly moved, and a few by 1 eV or more. Those starts moved HSE06's vertical levels by 0.4 eV, and formation energies in both HSE06 and r²SCAN by 0.2, apart from two sites in Si₃N₄. Where we compared them, HSE06's gaps of such cells lay from about 1.5 eV under measured ones (SiO₂ and AlN) to about 1 over (Nb₂O₅), so whether a level near an edge is in a real film's gap isn't settled.", "check_against_measurements": "In HSE06, eleven vertical levels in amorphous oxides were 0.9 eV from measured absorption, photoemission and detrapping energies (root mean square), which misses our bar of 0.6, though an absorption also has the attraction that these leave out. The error in a change was 1.2 eV, against 2.1 for predicting none. HSE06's thermodynamic levels in two silicate glasses failed against redox potentials in melts: under 80% of pairs were in order, and changes were worse than predicting none. A melt compensates each charge and these cells don't, and the errors follow the defect's charge, by about 1 eV for each unit.", "definitions": "A level is the Fermi level at which two relaxed charges are equal in energy, whatever barrier lies between them. A vertical level keeps the atoms of its first charge, and has no attraction between electron and hole. Each method's edges are its own highest filled and lowest empty levels of the same cell with nothing added. They can be tail states, and they and the film's own traps can lie on the miscoordinated atoms that a fast quench leaves. U is the level at which a charge gains an electron less that at which it loses one. It is given only at sites where every carrier is on or beside the defect, and the spin on the C changes in both steps with no bond between anions made or broken, so its mean needn't be the difference of the mean levels. A carrier counts as spread if under about half of it lies in a sphere of 15 atoms' volume. So small a cell can't hold a shallow, hydrogen-like state. A state with no unpaired electron is spin-restricted. Each method has its own state of each charge, which is the lowest that it found, except that one with a spread carrier has to be 0.7 eV lower to count, and one with a carrier trapped elsewhere 0.5 eV. Charges that weren't tried can be lower, as the film itself can trap further carriers. A bond is any contact within 0.45 Å of the covalent radii's sum that no third atom bridges at over 80°. Formation energies have the Fermi level at the method's own valence edge, and exchange atoms with graphite and Ge. They leave out what the glass itself gained, where undoing the defect shows a gain. If the C held all the change, its formal valence would be the charge plus 4. An atom's spin or share is that in its Voronoi cell.", "charges_tried": ["+1", "0", "−1", "−2"], "site": "6 of 6", "place_angstrom": [9.22, 1.82, 8.48], "bonds_of_the_Ge_that_was_there_in_r2scan": "O at 1.74, O at 1.76, O at 1.76, O at 1.77 Å", "the_host_cells_atoms_by_number_of_bonds_in_r2scan": {"Ge": {"4": 36}, "O": {"2": 72}}, "structure_before_relaxing_made_from_the_r2scan_host": {"lattice_angstrom": [[12.216, -0.336, -0.375], [-0.352, 12.298, 0.174], [-0.378, 0.186, 11.481]], "positions_angstrom": {"Ge1": [4.86, 0.44, 0.19], "Ge2": [6.83, 8.52, 10.1], "Ge3": [-0.54, 3.35, 10.43], "Ge4": [0.73, 9.36, 10.86], "Ge5": [4.32, 2.21, 8.97], "Ge6": [9.07, 8.0, 1.31], "Ge7": [1.39, 0.42, 5.83], "Ge8": [5.92, 10.61, 8.27], "Ge9": [1.84, 3.31, 5.37], "Ge10": [2.24, 6.26, 4.77], "Ge11": [1.4, 2.48, 8.1], "Ge12": [11.34, 9.26, 7.46], "Ge13": [0.03, 0.58, 3.05], "Ge14": [2.13, 7.08, 8.0], "Ge15": [7.05, 9.04, 5.98], "Ge16": [1.27, 8.75, 3.51], "Ge17": [6.58, 1.39, 7.22], "Ge18": [6.08, 2.75, 1.65], "Ge19": [10.29, 5.98, 3.48], "Ge20": [3.29, 4.46, 1.14], "Ge21": [4.14, 5.23, 9.86], "Ge22": [1.81, 9.72, 6.42], "Ge23": [4.03, 10.02, 10.54], "Ge24": [-0.35, 6.58, 10.3], "Ge25": [3.63, 7.49, 2.4], "Ge26": [1.88, 1.79, 1.03], "Ge27": [6.91, 4.95, 11.27], "Ge28": [7.38, 5.02, 2.96], "Ge29": [11.21, 3.07, 3.67], "Ge30": [9.01, 1.97, 5.55], "Ge31": [6.43, 7.96, 3.19], "Ge32": [9.42, 6.96, 6.29], "Ge33": [11.46, 10.01, 1.29], "Ge34": [9.28, 11.52, 6.87], "Ge35": [8.71, 6.24, 9.04], "O36": [11.63, 1.87, 2.5], "O37": [2.03, 3.4, 1.7], "O38": [2.29, 3.55, 7.04], "O39": [2.88, 4.55, 10.86], "O40": [0.54, 10.41, 0.48], "O41": [0.18, 3.42, 8.85], "O42": [-0.02, 9.72, 9.33], "O43": [9.75, 2.62, 7.01], "O44": [10.88, 11.55, 1.84], "O45": [1.59, 0.6, 2.27], "O46": [3.52, 6.52, 8.88], "O47": [2.37, 8.69, 2.14], "O48": [0.56, 1.89, -0.12], "O49": [5.15, 1.23, 10.16], "O50": [9.58, 0.33, 5.34], "O51": [1.99, 6.26, 6.47], "O52": [7.41, 7.42, 8.84], "O53": [8.11, 7.6, -0.08], "O54": [2.33, 1.67, 4.97], "O55": [-0.35, 4.98, 11.04], "O56": [7.47, 2.04, 8.59], "O57": [10.27, 6.95, 2.03], "O58": [6.99, 3.31, 3.04], "O59": [6.51, 3.29, 11.62], "O60": [4.78, 3.91, 1.82], "O61": [9.41, 0.08, 8.22], "O62": [2.63, 1.84, 9.15], "O63": [5.15, 8.23, 2.01], "O64": [6.4, 11.95, 7.29], "O65": [4.89, 1.72, 7.39], "O66": [8.73, 5.37, 3.98], "O67": [9.08, 5.65, 7.42], "O68": [2.01, 11.43, 6.69], "O69": [8.31, 10.18, 6.35], "O70": [6.22, 6.23, 3.46], "O71": [10.04, 9.28, 0.63], "O72": [10.02, 8.15, 7.45], "O73": [4.78, 3.89, 8.95], "O74": [5.81, 9.23, 7.19], "O75": [5.75, 1.04, 1.59], "O76": [2.24, 9.49, 4.76], "O77": [9.56, 2.81, 4.15], "O78": [-0.15, 12.2, 4.83], "O79": [3.34, 1.26, 0.28], "O80": [10.88, 10.87, 7.05], "O81": [10.2, 6.75, 9.81], "O82": [3.65, 7.04, 4.11], "O83": [11.3, 4.65, 2.97], "O84": [0.3, 7.75, 11.42], "O85": [0.6, 6.76, 8.8], "O86": [2.43, 4.57, 4.33], "O87": [7.99, 8.47, 2.6], "O88": [8.1, 4.91, 10.01], "O89": [4.17, 11.19, 11.86], "O90": [10.01, 2.49, 9.87], "O91": [5.13, 8.65, 10.6], "O92": [2.62, 8.74, 7.64], "O93": [0.89, 7.09, 3.99], "O94": [7.26, 2.0, 5.72], "O95": [0.08, 3.34, 5.4], "O96": [2.45, 9.33, 10.61], "O97": [4.36, 10.87, 9.03], "O98": [10.63, 6.73, 5.05], "O99": [-0.19, 9.58, 3.14], "O100": [7.88, 5.41, 1.32], "O101": [7.87, 7.52, 5.71], "O102": [6.14, 9.1, 4.48], "O103": [7.12, 10.16, 9.5], "O104": [0.17, 9.12, 6.52], "O105": [5.48, 5.87, 10.8], "O106": [0.64, 1.18, 7.22], "O107": [3.06, 6.14, 1.46], "C108": [9.22, 1.82, 8.48]}}, "gap_in_hse06_ev": 5.16, "gap_in_r2scan_ev": 3.88, "levels": [{"charges": "+1/0", "above_valence_edge_in_hse06_ev": 1.06, "below_conduction_edge_in_hse06_ev": 4.09, "above_valence_edge_in_r2scan_ev": 0.22, "notes_on_hse06": ["Here the spin changes on the atoms beside the C, and hardly on the C itself."]}, {"charges": "0/−1", "above_valence_edge_in_hse06_ev": 5.42, "below_conduction_edge_in_hse06_ev": -0.26, "above_valence_edge_in_r2scan_ev": 4.43, "notes_on_hse06": ["Here it lies above the conduction edge, so charge −1 is at best metastable.", "Here a carrier lies mainly on the film's atoms beyond the defect's first neighbours at charge −1, in a trap that the film has anyway or that the defect made."]}, {"charges": "−1/−2", "above_valence_edge_in_hse06_ev": 4.48, "below_conduction_edge_in_hse06_ev": 0.68, "above_valence_edge_in_r2scan_ev": 3.55, "notes_on_hse06": ["Here a carrier lies mainly on the film's atoms beyond the defect's first neighbours at charge −1 and −2, in a trap that the film has anyway or that the defect made."]}, {"charges": "0/−2", "above_valence_edge_in_hse06_ev": 4.95, "below_conduction_edge_in_hse06_ev": 0.21, "above_valence_edge_in_r2scan_ev": 3.99, "notes_on_hse06": ["Here a carrier lies mainly on the film's atoms beyond the defect's first neighbours at charge −2, in a trap that the film has anyway or that the defect made."]}], "vertical_levels": [{"from_charge": "+1", "to_charge": "0", "above_valence_edge_in_hse06_ev": 4.2, "below_conduction_edge_in_hse06_ev": 0.96}], "states_in_hse06": [{"charge": "+1", "unpaired_electrons": 1, "carriers": "on or beside the defect", "lowest_of_the_charges_tried_at_fermi_levels": "below 1.06 eV", "formation_energy_in_r2scan_ev": 1.57, "correction_included_in_hse06_ev": 0.2, "bonds_of_the_added_C": "O at 1.27, O at 1.28, O at 1.28 Å", "atoms_with_most_spin": [{"atom": "O61", "spin": 0.89, "from_the_added_atom_angstrom": 2.9, "bonds": "Ge at 1.77 Å"}], "other_minima": [{"uncorrected_energy_over_this_in_hse06_ev": 0.25, "unpaired_electrons": 1}], "unpaired_electrons_tried_in_either_method": [1], "starts": {"HSE06": 3, "r²SCAN": 11}, "largest_force_ev_per_angstrom": 0.033, "relaxed_positions_of_atoms_that_moved_over_0.15_angstrom": {"Ge3": [-0.48, 3.43, 10.29], "Ge8": [6.06, 10.63, 8.38], "Ge9": [2.1, 3.26, 5.29], "Ge13": [-0.14, 0.62, 3.09], "Ge15": [7.05, 9.09, 5.81], "Ge17": [6.88, 1.44, 7.51], "Ge29": [11.28, 3.13, 3.81], "Ge30": [9.22, 2.05, 5.86], "Ge34": [9.32, 11.36, 6.56], "O36": [11.21, 1.8, 2.7], "O38": [2.49, 3.5, 6.98], "O42": [-0.19, 9.8, 9.36], "O43": [9.86, 2.43, 7.54], "O45": [1.39, 0.77, 2.29], "O49": [5.14, 1.31, 10.32], "O50": [9.76, 0.49, 5.39], "O54": [2.54, 1.59, 4.97], "O55": [-0.39, 5.05, 10.89], "O56": [8.04, 2.06, 8.83], "O61": [9.31, -0.48, 8.06], "O64": [6.76, 12.03, 7.59], "O65": [5.21, 1.73, 7.62], "O69": [8.28, 10.31, 5.66], "O72": [9.92, 8.28, 7.34], "O74": [5.98, 9.41, 7.15], "O75": [5.61, 1.06, 1.67], "O77": [9.86, 3.22, 4.83], "O79": [3.15, 1.02, 0.26], "O80": [10.94, 10.82, 6.8], "O86": [2.64, 4.56, 4.29], "O90": [9.95, 2.62, 9.73], "O94": [7.51, 2.18, 6.08], "O95": [0.35, 3.29, 5.3], "O96": [2.37, 9.55, 10.46], "O102": [5.99, 9.01, 4.44], "O103": [7.13, 10.1, 9.66], "O104": [0.26, 9.01, 6.6], "C108": [9.28, 2.36, 8.67]}}, {"charge": "0", "unpaired_electrons": 0, "lowest_of_the_charges_tried_at_fermi_levels": "above 1.06 eV and below 4.95 eV", "formation_energy_in_r2scan_ev": 1.79, "bonds_of_the_added_C": "O at 1.21, O at 1.31, O at 1.32 Å", "unpaired_electrons_tried_in_either_method": [0], "starts": {"HSE06": 1, "r²SCAN": 11}, "largest_force_ev_per_angstrom": 0.004, "relaxed_positions_of_atoms_that_moved_over_0.15_angstrom": {"Ge3": [-0.36, 3.4, 10.2], "Ge5": [4.69, 2.24, 8.98], "Ge7": [1.68, 0.45, 5.69], "Ge8": [5.67, 10.46, 8.13], "Ge9": [2.13, 3.32, 5.25], "Ge11": [1.76, 2.43, 7.98], "Ge12": [11.22, 9.41, 7.72], "Ge17": [6.98, 0.97, 7.19], "Ge22": [1.67, 9.83, 6.47], "Ge26": [1.87, 1.78, 0.88], "Ge29": [11.37, 3.08, 3.72], "Ge30": [9.38, 1.82, 5.81], "Ge34": [9.0, 11.41, 7.04], "O38": [2.63, 3.5, 6.9], "O41": [0.6, 3.43, 8.77], "O42": [0.12, 9.6, 9.39], "O43": [10.09, 2.5, 7.33], "O45": [1.57, 0.61, 2.11], "O49": [5.35, 1.24, 10.25], "O50": [10.04, 0.22, 5.68], "O54": [2.6, 1.69, 4.81], "O56": [8.18, 2.57, 8.5], "O61": [8.38, 0.12, 7.91], "O62": [3.02, 1.72, 8.93], "O64": [5.78, 11.75, 7.0], "O65": [5.62, 1.94, 7.57], "O68": [2.31, 11.46, 6.49], "O69": [8.19, 10.2, 6.11], "O74": [5.74, 9.01, 7.16], "O76": [2.02, 9.35, 4.85], "O77": [9.85, 2.83, 4.51], "O78": [0.07, 12.24, 4.76], "O79": [3.31, 1.22, 0.11], "O80": [10.27, 10.82, 8.05], "O86": [2.66, 4.62, 4.25], "O90": [10.12, 2.81, 9.52], "O92": [2.37, 8.74, 7.64], "O94": [7.65, 1.74, 5.77], "O95": [0.38, 3.38, 5.31], "O96": [2.47, 9.28, 10.84], "O97": [4.19, 10.71, 9.03], "O99": [-0.31, 9.47, 3.16], "O103": [6.97, 10.14, 9.33], "O104": [-0.06, 9.91, 6.64], "O106": [0.94, 1.17, 7.1], "C108": [9.39, 2.62, 8.44]}}, {"charge": "−1", "unpaired_electrons": 1, "carriers": "some trapped elsewhere in the film", "formation_energy_in_r2scan_ev": 6.22, "correction_included_in_hse06_ev": 0.37, "bonds_of_the_added_C": "O at 1.20, O at 1.33, O at 1.33 Å", "atoms_with_most_spin": [{"atom": "Ge3", "spin": 0.56, "from_the_added_atom_angstrom": 3.6, "bonds": "O at 1.78, O at 1.78, O at 1.82 Å"}, {"atom": "O55", "spin": 0.14, "from_the_added_atom_angstrom": 5.1, "bonds": "Ge at 1.74, Ge at 1.82 Å"}], "other_minima": [{"uncorrected_energy_over_this_in_hse06_ev": 0.32, "unpaired_electrons": 1, "carriers": "some spread over the cell"}], "unpaired_electrons_tried_in_either_method": [1], "starts": {"HSE06": 3, "r²SCAN": 16}, "largest_force_ev_per_angstrom": 0.025, "relaxed_positions_of_atoms_that_moved_over_0.15_angstrom": {"Ge1": [4.68, 0.38, 0.22], "Ge3": [-0.72, 3.53, 10.56], "Ge4": [0.82, 9.59, 10.78], "Ge5": [4.15, 2.3, 8.99], "Ge8": [6.44, 10.73, 8.28], "Ge11": [1.2, 2.57, 8.21], "Ge12": [11.28, 9.41, 7.45], "Ge13": [-0.21, 0.66, 3.19], "Ge14": [2.27, 7.14, 7.94], "Ge15": [7.12, 8.95, 5.85], "Ge17": [6.21, 1.2, 7.07], "Ge20": [3.41, 4.52, 0.97], "Ge21": [4.32, 5.31, 9.7], "Ge23": [4.24, 10.09, 10.44], "Ge24": [-0.14, 6.7, 10.3], "Ge27": [7.07, 4.85, 11.23], "Ge29": [10.99, 3.03, 3.98], "Ge30": [8.74, 1.99, 5.91], "Ge34": [9.0, 11.31, 6.6], "Ge35": [8.88, 6.23, 9.11], "O36": [10.95, 1.72, 2.85], "O37": [2.29, 3.35, 1.53], "O38": [2.11, 3.66, 7.16], "O39": [3.03, 4.72, 10.71], "O41": [-0.18, 3.37, 8.88], "O42": [-0.08, 9.89, 9.32], "O43": [9.14, 2.29, 7.62], "O45": [1.34, 1.04, 2.5], "O46": [3.72, 6.58, 8.7], "O49": [4.88, 1.44, 10.31], "O50": [9.43, 0.47, 5.45], "O52": [7.52, 7.33, 8.96], "O53": [8.09, 7.52, 0.04], "O54": [2.42, 1.72, 5.14], "O55": [0.03, 5.12, 11.02], "O56": [7.16, 1.65, 8.55], "O59": [6.65, 3.19, 11.57], "O60": [4.96, 4.06, 1.58], "O61": [8.45, -0.8, 7.87], "O62": [2.45, 2.15, 9.35], "O64": [5.88, 11.83, 6.91], "O65": [4.58, 1.67, 7.43], "O67": [9.25, 5.66, 7.49], "O69": [8.38, 10.11, 5.5], "O70": [6.17, 6.12, 3.35], "O74": [6.3, 9.23, 7.33], "O75": [5.49, 1.12, 1.61], "O77": [9.56, 3.15, 4.96], "O79": [2.97, 0.64, 0.4], "O80": [10.65, 10.97, 7.05], "O81": [10.38, 6.78, 9.81], "O83": [11.19, 4.54, 3.13], "O84": [0.5, 7.95, 11.33], "O85": [0.76, 6.86, 8.78], "O88": [8.36, 4.86, 10.07], "O89": [4.37, 11.19, 11.83], "O90": [8.99, 1.91, 9.77], "O94": [7.01, 2.1, 5.79], "O95": [0.1, 3.18, 5.44], "O96": [2.5, 9.75, 10.41], "O97": [4.8, 10.96, 9.05], "O100": [7.97, 5.28, 1.3], "O102": [5.99, 8.83, 4.53], "O103": [7.18, 10.05, 9.82], "O104": [0.14, 9.28, 6.55], "O105": [5.7, 5.81, 10.65], "C108": [8.45, 1.93, 8.7]}}, {"charge": "−2", "unpaired_electrons": 0, "carriers": "some trapped elsewhere in the film", "lowest_of_the_charges_tried_at_fermi_levels": "above 4.95 eV", "formation_energy_in_r2scan_ev": 9.78, "correction_included_in_hse06_ev": 1.36, "bonds_of_the_added_C": "O at 1.19, O at 1.33, O at 1.34 Å", "trapped_pairs": [{"what": "a pair of electrons", "mainly_on": [{"atom": "Ge3", "share": 0.5, "from_the_added_atom_angstrom": 3.8, "bonds": "O at 1.88, O at 1.90, O at 1.99 Å"}, {"atom": "O55", "share": 0.15, "from_the_added_atom_angstrom": 5.6, "bonds": "Ge at 1.70, Ge at 1.99 Å"}, {"atom": "O48", "share": 0.1, "from_the_added_atom_angstrom": 4.7, "bonds": "Ge at 1.70, Ge at 1.90 Å"}]}], "unpaired_electrons_tried_in_either_method": [0, 2], "starts": {"HSE06": 1, "r²SCAN": 28}, "largest_force_ev_per_angstrom": 0.046, "relaxed_positions_of_atoms_that_moved_over_0.15_angstrom": {"Ge1": [4.72, 0.35, 0.19], "Ge3": [-0.9, 3.56, 10.77], "Ge4": [0.83, 9.62, 10.78], "Ge5": [4.12, 2.27, 8.95], "Ge7": [1.36, 0.53, 5.99], "Ge8": [6.39, 10.71, 8.21], "Ge9": [1.75, 3.37, 5.59], "Ge11": [1.1, 2.61, 8.36], "Ge12": [11.3, 9.43, 7.47], "Ge13": [-0.14, 0.68, 3.22], "Ge14": [2.3, 7.17, 7.95], "Ge15": [7.13, 8.91, 5.82], "Ge17": [6.08, 1.12, 6.95], "Ge18": [6.14, 2.73, 1.49], "Ge20": [3.42, 4.49, 0.91], "Ge21": [4.36, 5.27, 9.64], "Ge23": [4.26, 10.07, 10.42], "Ge24": [-0.04, 6.67, 10.38], "Ge27": [7.1, 4.83, 11.17], "Ge29": [10.97, 3.05, 4.03], "Ge30": [8.66, 1.94, 5.87], "Ge31": [6.4, 7.84, 3.11], "Ge34": [8.99, 11.29, 6.54], "Ge35": [8.97, 6.21, 9.1], "O36": [11.03, 1.74, 2.89], "O37": [2.46, 3.23, 1.56], "O38": [2.05, 3.68, 7.27], "O39": [3.06, 4.72, 10.66], "O41": [-0.25, 3.39, 9.01], "O42": [-0.06, 9.98, 9.32], "O43": [9.0, 2.22, 7.59], "O45": [1.41, 0.98, 2.53], "O46": [3.78, 6.56, 8.64], "O49": [4.88, 1.43, 10.27], "O50": [9.4, 0.44, 5.39], "O52": [7.62, 7.33, 8.95], "O54": [2.33, 1.77, 5.2], "O55": [0.25, 5.15, 11.09], "O56": [6.99, 1.57, 8.43], "O59": [6.71, 3.17, 11.52], "O60": [5.03, 4.1, 1.46], "O61": [8.37, -0.78, 7.77], "O62": [2.44, 2.12, 9.38], "O64": [5.77, 11.75, 6.8], "O65": [4.47, 1.62, 7.36], "O67": [9.32, 5.66, 7.47], "O69": [8.39, 10.07, 5.46], "O70": [6.18, 6.11, 3.3], "O73": [4.83, 3.86, 8.75], "O74": [6.29, 9.18, 7.29], "O75": [5.55, 1.11, 1.56], "O77": [9.47, 3.12, 4.91], "O78": [-0.18, 12.3, 4.98], "O79": [3.03, 0.52, 0.45], "O80": [10.62, 10.97, 7.05], "O81": [10.46, 6.75, 9.82], "O83": [11.19, 4.54, 3.16], "O84": [0.48, 8.02, 11.37], "O85": [0.83, 6.99, 8.84], "O86": [2.32, 4.54, 4.45], "O88": [8.38, 4.84, 10.01], "O89": [4.47, 11.17, 11.8], "O90": [8.8, 1.61, 9.7], "O92": [2.72, 8.84, 7.56], "O94": [6.92, 2.01, 5.68], "O95": [0.01, 3.27, 5.57], "O96": [2.53, 9.75, 10.43], "O97": [4.78, 10.93, 9.01], "O100": [7.99, 5.29, 1.24], "O101": [7.91, 7.35, 5.74], "O102": [5.99, 8.8, 4.5], "O103": [7.18, 10.05, 9.74], "O104": [0.16, 9.3, 6.57], "O105": [5.75, 5.79, 10.56], "O106": [0.66, 1.18, 7.43], "C108": [8.29, 1.77, 8.63]}}]}